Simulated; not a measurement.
{"formula": "WSi2", "space_group": "I4/mmm", "property": "the elastic constants, and the bulk, shear and Young's moduli", "method": {"name": "small strains, starting from the crystal as relaxed in LDA", "program": "our DFT code", "run_in": "LDA", "as_run": ["Our DFT code strained the relaxed crystal, in LDA."], "in_general": "The cell is strained slightly along each independent direction, its atoms are relaxed, and the elastic constants are read from the stresses, in the ground state's own method and magnetic order. The moduli are Hill's means for a dense polycrystal at 0 K. They say how a perfect crystal gives at first, and nothing of when it yields or breaks. Our DFT code, VASP or ABINIT gives the forces and stresses, and our own scripts fit the constants to them. Outside our DFT code they also relax the atoms, and they correct VASP's stress for its cutoff."}, "notes": ["Our DFT code strained the relaxed crystal, in LDA."], "structure": {"cell": {"a": 3.186, "c": 7.771}, "sites": [["W", "2a", 0, 0, 0], ["Si", "4e", 0, 0, 0.3347]], "relaxed_in": "LDA", "starting_structure": "a measured one from the Crystallography Open Database"}, "values": {"bulk_modulus_in_GPa": 240, "shear_modulus_in_GPa": 205, "Young's_modulus_in_GPa": 478}, "notes_on_the_results": {"notes": ["Elastic constants in GPa (atoms relaxed under strains of about 2%, x along a and y in the plane of a and b): C₁₁ = 456, C₁₂ = 130, C₁₃ = 104, C₃₃ = 577, C₄₄ = 215, C₆₆ = 217.", "A polycrystal, by Hill's mean: bulk modulus 240 GPa, shear modulus 205 GPa, Young's modulus 478 GPa, Poisson's ratio 0.17."]}, "run_times": {"this_calculation": ["Our DFT code, LDA relaxation in a fixed cell for the elastic constants, 4 runs (3 atoms, 23×23×23 k-mesh): from 7 s to 45 s (both of those: 3 steps) on 16 vCPUs (AMD EPYC), summing to 74 s."]}}